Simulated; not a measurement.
{"formula": "Cu2HgO4", "space_group": "I4_1/amd", "property": "shifts of the vibrations at Γ with pressure", "method": {"name": "harmonic modes at Γ, from force constants by perturbation theory in r²SCAN, in cells with 2% less and more volume, with the shape and atoms relaxed", "program": "The DFT code, with our own scripts for the modes and their slopes", "known_error": "In our tests on 14 insulators without moments, half of 62 measured slopes, all under 10 cm⁻¹ per GPa, were met within 0.4, and nine in ten within 1.1."}, "notes": ["A Grüneisen parameter is −d ln ν/d ln V, and a slope is that times the frequency over the bulk modulus, both at zero pressure and 0 K.", "Under 50 cm⁻¹ neither a Grüneisen parameter nor a slope counts as a value, since a small error in the forces can change them much.", "In our tests, two codes' Grüneisen parameters differed by up to 0.15 for lines above 170 cm⁻¹, and mostly by up to 0.4 for those from 90 to 150, and none under 90 was compared. For a line near 90 cm⁻¹ that pressure softens fast, they were −5.9 and −4.4.", "Polar modes are taken at their transverse frequencies.", "The values leave out spin–orbit coupling.", "The remaining notes are on the crystal's structure and ground state.", "r²SCAN binds monovalent Cu in oxides too weakly against divalent Cu and the metal, by about 0.1 eV for each Cu atom in our test against measurement. So it makes Cu₂O unstable against CuO and Cu, though the real one is stable.", "In our tests on oxides and fluorides of Cu or Ag that is beyond divalent, the gap in r²SCAN was typically 45 to 65% narrower than HSE06's, which may itself be too wide."], "caution": "Some of these results are doubtful; see the notes after them.", "structure": {"origin_choice": 2, "cell": {"a": 5.452, "c": 11.724}, "sites": [["Cu", "8c", 0, 0, 0], ["Hg", "4b", 0, 0.25, 0.375], ["O", "16h", 0, 0.0283, 0.7651]], "relaxed_in": "r²SCAN", "starting_structure": "a guess, made by putting other elements into another crystal's structure, and relaxing or resizing it with learned potentials"}, "values": {"highest_mode_slope_cm-1_per_GPa": 2.5, "highest_mode_gruneisen_parameter": 0.23, "least_gruneisen_parameter_of_modes_from_50_cm-1": -0.5, "modes": [{"frequency_cm-1": 15, "symmetry": "Eu", "allowed_in": "infrared", "gruneisen_parameter": null, "slope_cm-1_per_GPa": null, "kinetic_energy_and_motion": "Cu 44%, Hg 33%, O 23%"}, {"frequency_cm-1": 47, "symmetry": "Eg", "allowed_in": "Raman", "gruneisen_parameter": null, "slope_cm-1_per_GPa": null, "kinetic_energy_and_motion": "Hg 98%"}, {"frequency_cm-1": 85, "symmetry": "B1g", "allowed_in": "Raman", "gruneisen_parameter": 1.0, "slope_cm-1_per_GPa": 1.4, "kinetic_energy_and_motion": "Hg 86%"}, {"frequency_cm-1": 115, "symmetry": "Eu", "allowed_in": "infrared", "gruneisen_parameter": 0.9, "slope_cm-1_per_GPa": 1.8, "kinetic_energy_and_motion": "Cu 55%, O 31%"}, {"frequency_cm-1": 129, "symmetry": "B2u", "allowed_in": "neither Raman nor infrared", "gruneisen_parameter": 2.0, "slope_cm-1_per_GPa": 4.3, "kinetic_energy_and_motion": "Cu 87%"}, {"frequency_cm-1": 142, "symmetry": "A2u", "allowed_in": "infrared", "gruneisen_parameter": 0.7, "slope_cm-1_per_GPa": 1.7, "kinetic_energy_and_motion": "Cu 51%, Hg 45%"}, {"frequency_cm-1": 169, "symmetry": "Eu", "allowed_in": "infrared", "gruneisen_parameter": -0.5, "slope_cm-1_per_GPa": -1.4, "kinetic_energy_and_motion": "Cu 98%"}, {"frequency_cm-1": 250, "symmetry": "B1u", "allowed_in": "neither Raman nor infrared", "gruneisen_parameter": -0.09, "slope_cm-1_per_GPa": -0.4, "kinetic_energy_and_motion": "Cu 75%, O 25%"}, {"frequency_cm-1": 255, "symmetry": "Eg", "allowed_in": "Raman", "gruneisen_parameter": 1.86, "slope_cm-1_per_GPa": 7.9, "kinetic_energy_and_motion": "O 98%"}, {"frequency_cm-1": 264, "symmetry": "A1u", "allowed_in": "neither Raman nor infrared", "gruneisen_parameter": 0.17, "slope_cm-1_per_GPa": 0.8, "kinetic_energy_and_motion": "Cu 78%, O 22%"}, {"frequency_cm-1": 290, "symmetry": "B1g", "allowed_in": "Raman", "gruneisen_parameter": 1.37, "slope_cm-1_per_GPa": 6.7, "kinetic_energy_and_motion": "O 86%"}, {"frequency_cm-1": 305, "symmetry": "A1g", "allowed_in": "Raman", "gruneisen_parameter": 1.64, "slope_cm-1_per_GPa": 8.4, "kinetic_energy_and_motion": "O 100%"}, {"frequency_cm-1": 329, "symmetry": "A2u", "allowed_in": "infrared", "gruneisen_parameter": -0.24, "slope_cm-1_per_GPa": -1.3, "kinetic_energy_and_motion": "O 53%, Cu 47%"}, {"frequency_cm-1": 352, "symmetry": "B2u", "allowed_in": "neither Raman nor infrared", "gruneisen_parameter": -0.02, "slope_cm-1_per_GPa": -0.1, "kinetic_energy_and_motion": "Cu 65%, O 35%"}, {"frequency_cm-1": 352, "symmetry": "Eu", "allowed_in": "infrared", "gruneisen_parameter": 1.14, "slope_cm-1_per_GPa": 6.7, "kinetic_energy_and_motion": "O 95%"}, {"frequency_cm-1": 403, "symmetry": "A2u", "allowed_in": "infrared", "gruneisen_parameter": 0.46, "slope_cm-1_per_GPa": 3.1, "kinetic_energy_and_motion": "Cu 49%, O 47%"}, {"frequency_cm-1": 448, "symmetry": "B2u", "allowed_in": "neither Raman nor infrared", "gruneisen_parameter": 1.0, "slope_cm-1_per_GPa": 7.5, "kinetic_energy_and_motion": "O 72%, Cu 28%"}, {"frequency_cm-1": 451, "symmetry": "Eg", "allowed_in": "Raman", "gruneisen_parameter": 0.22, "slope_cm-1_per_GPa": 1.6, "kinetic_energy_and_motion": "O 100%; stretches Cu–O"}, {"frequency_cm-1": 475, "symmetry": "B2g", "allowed_in": "Raman", "gruneisen_parameter": -0.03, "slope_cm-1_per_GPa": -0.3, "kinetic_energy_and_motion": "O 100%; stretches Cu–O"}, {"frequency_cm-1": 477, "symmetry": "A2g", "allowed_in": "neither Raman nor infrared", "gruneisen_parameter": -0.13, "slope_cm-1_per_GPa": -1.1, "kinetic_energy_and_motion": "O 100%; stretches Cu–O"}, {"frequency_cm-1": 573, "symmetry": "Eg", "allowed_in": "Raman", "gruneisen_parameter": 0.04, "slope_cm-1_per_GPa": 0.4, "kinetic_energy_and_motion": "O 100%; stretches Cu–O"}, {"frequency_cm-1": 585, "symmetry": "B1u", "allowed_in": "neither Raman nor infrared", "gruneisen_parameter": -0.03, "slope_cm-1_per_GPa": -0.3, "kinetic_energy_and_motion": "O 75%, Cu 25%; stretches Cu–O"}, {"frequency_cm-1": 595, "symmetry": "A1u", "allowed_in": "neither Raman nor infrared", "gruneisen_parameter": 0.11, "slope_cm-1_per_GPa": 1.1, "kinetic_energy_and_motion": "O 78%, Cu 22%; stretches Cu–O"}, {"frequency_cm-1": 595, "symmetry": "Eu", "allowed_in": "infrared", "gruneisen_parameter": 0.14, "slope_cm-1_per_GPa": 1.4, "kinetic_energy_and_motion": "O 67%, Cu 33%; stretches Cu–O"}, {"frequency_cm-1": 623, "symmetry": "A1g", "allowed_in": "Raman", "gruneisen_parameter": 0.23, "slope_cm-1_per_GPa": 2.5, "kinetic_energy_and_motion": "O 100%; stretches Cu–O"}, {"frequency_cm-1": 624, "symmetry": "B1g", "allowed_in": "Raman", "gruneisen_parameter": 0.18, "slope_cm-1_per_GPa": 1.9, "kinetic_energy_and_motion": "O 99%; stretches Cu–O"}, {"frequency_cm-1": 639, "symmetry": "A2u", "allowed_in": "infrared", "gruneisen_parameter": 0.22, "slope_cm-1_per_GPa": 2.4, "kinetic_energy_and_motion": "O 79%, Cu 21%; stretches Cu–O"}, {"frequency_cm-1": 648, "symmetry": "Eu", "allowed_in": "infrared", "gruneisen_parameter": 0.09, "slope_cm-1_per_GPa": 0.9, "kinetic_energy_and_motion": "O 67%, Cu 33%; stretches Cu–O"}, {"frequency_cm-1": 649, "symmetry": "B2u", "allowed_in": "neither Raman nor infrared", "gruneisen_parameter": 0.23, "slope_cm-1_per_GPa": 2.5, "kinetic_energy_and_motion": "O 79%, Cu 21%; stretches Cu–O"}], "bulk_modulus_GPa": 60, "percent_change_of_axes_for_1_percent_of_volume": {"a": 0.14, "c": 0.72}}, "ground_state": {"method": "r²SCAN", "program": "dft", "energy_above_hull_meV_per_atom": 40, "magnetic_order": "none"}, "notes_on_the_results": {"notes": ["The lowest frequency is too near zero to tell whether the crystal would distort, since for such a vibration a real one under 20 cm⁻¹ can't be told from an imaginary one.", "A separate calculation of its harmonic spectrum, by frozen waves, found no imaginary mode at its own wavevectors.", "The remaining notes are on the crystal's structure and ground state.", "Another structure of this formula, one built by analogy with a form of Cu₂CdO₄, in space group I4_1/a, lies 40 meV per atom below the crystal."]}, "run_times": {"this_property": ["r²SCAN relaxation in a fixed cell, 5 runs (14 atoms, 245 k-points): from 6 s (1 step) to 11 s (4 steps) on 16 vCPUs (AMD EPYC), summing to 43 s.", "r²SCAN DFPT Γ-point phonons with their ground state, 4 runs (14 atoms): from 76 s (147 k-points) to 3.3 min (600 k-points) on 16 vCPUs (Intel Xeon), summing to 9.5 min.", "Together these used 2.7 vCPU-hours."]}}